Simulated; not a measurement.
{"formula": "LaFe2P2", "space_group": "I4/mmm", "property": "plasma frequency and Fermi velocity", "method": {"name": "r²SCAN", "program": "The DFT code and BoltzTraP2 26.3.1", "known_error": "In our tests on 28 metals, its plasma frequencies missed the measured ones by 13% in the median and were mostly too high, most of all in the magnets Fe and FeSn, at 1.7 and 2.6 times the measured."}, "notes": ["BoltzTraP2 interpolated the bands from 538 irreducible k-points. The sums over the Fermi surface are at 300 K, without spin–orbit coupling, averaged over magnetic domains. The plasma frequency is Drude's, unscreened. All electrons are taken to have one mean free path λ, which isn't calculated. Correlations that make electrons heavier are left out.", "These are the figures of the magnetic order that is given, and can change much with that order.", "The remaining notes are on the crystal's structure and ground state.", "r²SCAN puts the magnetic metals Cr, Fe and Co too low in energy beside many of their compounds, so one that has been made can seem unstable, most of all where that element is among its competing phases.", "In square sheets of Fe in tetrahedra, r²SCAN gives moments that are too large, and often a gap. Real crystals with such sheets are mostly metals, with smaller moments or, as in FeSe and LiFeAs, no magnetic order.", "r²SCAN can give a metal moments that are too large, or that the real one lacks, and can choose the wrong order."], "caution": "The crystal's structure or ground state is in some doubt; see the notes after the results.", "values": {"plasma_frequency_eV": 2.03, "rms_fermi_velocity_1e5_m_per_s": 2.46, "resistivity_times_mean_free_path_1e-16_ohm_m2": 31.5, "lowest_plasma_frequency_eV": 1.98, "highest_plasma_frequency_eV": 2.13, "resistivity_times_mean_free_path_along_best_axis_1e-16_ohm_m2": 31.4, "resistivity_times_mean_free_path_along_worst_axis_1e-16_ohm_m2": 31.6}, "structure": {"cell": {"a": 3.807, "c": 11.661}, "sites": [["La", "2a", 0, 0, 0], ["Fe", "4d", 0, 0.5, 0.25], ["P", "4e", 0, 0, 0.3578]], "relaxed_in": "r²SCAN", "starting_structure": "a calculated one from the Materials Project"}, "ground_state": {"method": "r²SCAN", "program": "dft", "energy_above_hull_meV_per_atom": 7, "magnetic_order": "antiferromagnetic"}, "notes_on_the_results": {"notes": ["The plasma frequency is 1.98 eV in the ab plane and 2.13 along c, with a root mean square of 2.03.", "The resistivity times λ is 31.4 × 10⁻¹⁶ Ω m² in the ab plane and 31.6 along c, with a harmonic mean of 31.5.", "The remaining notes are on the crystal's structure and ground state.", "In its magnetic order, a distortion strains the crystal by up to 1.5%, which is averaged out in the structure that is given."]}, "run_times": {"this_property": ["r²SCAN single point with band energies, 5 runs (10 atoms, 600 k-points, spin-polarised): from 14 s (bands at 83 k-points) to 72 s (bands at 538 k-points) on 16 vCPUs, summing to 3.1 min.", "BoltzTraP2, band interpolation and Boltzmann transport, 3 runs (10 atoms, 12 bands): from 3 s (83 irreducible k-points) to 5 s (538 irreducible k-points) on 4 vCPUs, summing to 12 s.", "Together these used 50 vCPU-minutes."]}}